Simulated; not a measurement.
{"formula": "ZnAl2Te3Se", "space_group": "P1", "property": "spontaneous polarisation and its reversal", "method": {"name": "r²SCAN+rVV10, by the Berry phase along a path from a relaxed non-polar structure, at 0 K", "program": "The DFT code, with our own scripts for that structure, the path, the branch and the barrier", "known_error": "The error of these figures isn't known, since our tests against measurement counted no such run."}, "notes": ["References were sought only in the crystal's primitive cell. An antipolar order that needs a larger cell wasn't tried, and could lie far lower, even below the crystal.", "The search can miss a real ferroelectric, as in our tests it did NaNO₂, which reverses by turning its groups.", "The values leave out spin–orbit coupling.", "The remaining notes are on the crystal's structure and ground state.", "The gap in r²SCAN+rVV10 is typically 20 to 30% too narrow, by our tests.", "With spin–orbit coupling a gap in r²SCAN+rVV10 is usually too narrow, so it needn't be nearer the real one than the gap without."], "caution": "Some of these results are doubtful; see the notes after them.", "values": {"spontaneous_polarisation_μC_per_cm2": null, "switching_barrier_upper_bound_meV_per_atom": null, "polar_well_depth_upper_bound_meV_per_atom": null, "ideal_switching_field_upper_bound_MV_per_cm": null}, "structure": {"cell": {"a": 5.896, "b": 5.9, "c": 7.099, "alpha": 114.45, "beta": 113.51, "gamma": 90.85}, "sites": [["Zn", "1a", 0, 0, 0], ["Al", "1a", 0.247, 0.719, 0.4838], ["Al", "1a", 0.4812, 0.4803, 0.0031], ["Te", "1a", 0.0933, 0.5858, 0.7297], ["Te", "1a", 0.6203, 0.1213, 0.7288], ["Te", "1a", 0.8624, 0.8787, 0.2656], ["Se", "1a", 0.3747, 0.3641, 0.2517]], "relaxed_in": "r²SCAN+rVV10", "starting_structure": "a calculated one from the Open Quantum Materials Database"}, "ground_state": {"method": "r²SCAN+rVV10", "program": "dft", "energy_above_hull_meV_per_atom": 13, "magnetic_order": "none"}, "notes_on_the_results": {"notes": ["This run failed a check, so its figures are only in these notes, as calculated, and aren't given as values. The route that was found is so long and so high that it says little of the crystal's own polarisation.", "The polarisation came out as 73.5 μC/cm², along [0.14 1 0.28]. The polarisation is the change from the reference, a non-polar structure halfway to the reversed crystal, on the one branch that the Berry phase follows over 10 points of a path from there to the crystal, which are interpolated and not relaxed. It is the charge that this route carries, and one that moves other atoms, or turns whole molecules, can give another size or the opposite sign.", "Relaxed with its symmetry held, the reference has space group P-1, and came out 317 meV per atom above the crystal.", "With its own axes and origin, it has a = 5.841 Å, b = 6.44 Å, c = 6.964 Å, alpha = 115.06°, beta = 114.74° and gamma = 90.22°, with Zn at 1a (0, 0, 0), Al at 2i (0.1345, 0.6347, 0.2942), Te at 1f (0.5, 0, 0.5), Te at 2i (0.2827, 0.3011, 0.0119) and Se at 1g (0, 0.5, 0.5).", "From the reference to the crystal, the crystal's sites move along the polarisation by Zn +0.49, Al1 +0.05, Al2 +2.61, Te1 0.00, Te2 −0.07, Te3 +0.07 and Se 0.00 Å, measured from the mean of the Se atoms. The largest shift in any direction is 2.83 Å, of Al.", "Barrier to reversal: at most 757 meV per atom, at 42% of the way from the crystal to the reference. The points between the two are interpolated and not relaxed, so the hump may be far smaller or absent on a better path, and another route could be easier. Without the hump, the barrier would be the reference's own height.", "Ideal switching field: at most 200 MV/cm, from the path's steepest slope of the energy against the polarisation, with the whole crystal turning over at once. Real crystals switch at far lower fields, by moving the walls between domains, if they don't break down first.", "The path has a gap at every point that was calculated, and the reference's is 0.58 eV.", "The search found only far references, which take a large shear, or a shift of over 1.2 Å for some atom or 0.56 Å as a root mean square. A real crystal may well not switch by so long a route.", "A path with a barrier of over 300 meV per atom doesn't show that a field could reverse the crystal."]}, "run_times": {"this_property": ["The learned potential PET-OMat, screening of polarisation-switching paths (7 atoms, 2 paths): 15 s on 4 vCPUs (AMD EPYC).", "r²SCAN+rVV10 relaxation, 5 runs (7 atoms): from 11 s (100 k-points, 4 steps) to 26 s (4×4×4 k-mesh, 18 steps) on 16 vCPUs (AMD EPYC), summing to 1.7 min.", "r²SCAN+rVV10 single point, 2 runs (7 atoms): 10 s (210 k-points) and 11 s (528 k-points) on 16 vCPUs (AMD EPYC).", "r²SCAN+rVV10 single point with band energies, 2 runs (7 atoms, 120 k-points): 8 s (bands at 29 k-points) and 12 s (bands at 365 k-points) on 16 vCPUs (AMD EPYC).", "r²SCAN+rVV10 single point with Berry-phase polarisation, 10 runs (7 atoms, 448 k-points): 18 to 26 s each on 16 vCPUs (AMD EPYC), summing to 3.4 min.", "Together these used 94 vCPU-minutes."]}}